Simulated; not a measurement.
{"series": "XPS lines: O in place of N, in a stack of monoclinic ZrO₂(010) between TiN(001) electrodes with 5.5 more O per nm², by its depth", "what_changes": "its depth. The atom with the hole differs too, as each member says", "about": "These values are gathered from the members' own records, and the series may have further members that aren't given here. A pair of members is compared in the methods that have both. The methods disagree on it if two put it in opposite orders, each by more than any stated margin, and it's otherwise too close to tell if one is within that margin. Signs are counted likewise. A percentage is null where the mean size is within the margin. Agreement between methods doesn't show that they're right.", "quantities": [{"quantity": "the change that the defect makes in an atom's N 1s binding energy, in eV", "methods_and_checks": ["XPS binding energies by ΔSCF in VASP 6.6.1, with plane waves to 420 eV and PAW potentials, in the meta-GGA r²SCAN, the meta-GGA LAK and the GGA PBEsol, each self-consistent. A binding energy is the total energy with one core electron taken from one atom, less the ground state's, with the atoms held. The valence electrons relax about the hole. The hole is spherical and has no spin, and the other core electrons are frozen, so there are no multiplets, spin–orbit splittings, satellites or widths. The structures were relaxed beforehand in our DFT code's r²SCAN. The runs have the one k-point (¼, ¼, 0), 0.2 eV of Gaussian smearing and no spin. The electron goes to the Fermi level, so the cell stays neutral. The hole's periodic images are removed by this study's own model of a Gaussian charge between grounded plates, with the oxide's calculated optical permittivity. The metal's electrons screen the hole, partly on its own atom, whose gain is counted in the bands within about 1 eV of the Fermi level. Holes are made only in the metal and within about 5.5 Å of it, since in so small a cell a further one and its images can pull the oxide's conduction band down to the Fermi level. The defect has the lowest form that a search found near its site, from starts that were built by rule or proposed by learned potentials. It's named as it was built, and its bonds show what it became. Only a few of the added and near atoms have a hole. Most near ones were picked for a bond to an added atom or for the largest change of their potential in our DFT code, so they aren't typical. The Fermi level sets its charge. Its own images are removed by that model too, with the static permittivity and a charge that is fitted to the far atoms' levels. Each binding energy is calculated as a difference from the same line in a gas, and put on an absolute scale by the measured N 1s at 405.56 eV in NH₃ (as given in Huang, J. Chem. Theory Comput., 20, 7990, 2024). A shift uses no measured value. Against measurements, this study's HSE06 values (r²SCAN's at metals) were off on average by 0.32 eV (28.4%) in 55 shifts of atoms at interfaces or defects (with the right sign in 50 of the 51 of 0.3 eV or more), 0.33 eV (12.1%) in 16 shifts between layers (with the right sign in 16 of the 16 of 0.3 eV or more) and 0.42 eV (42% of a typical shift of 1 eV) in 38 lines counted from another element's or from a metal's Fermi level. Our marks are 25% with nine right signs in ten for each of the first two groups, and 0.5 eV for the third. By those, the first misses. Without GeO₂'s values, whose miss led us to change Ge's PAW file, the first group was 0.29 eV (26.6%) off, and the first misses. 49 more measured values have no calculated one. A measured peak's assignment to a bonding is itself often inferred, and some were measured on another shell, as Ga's and Ge's 3d. As a test of the frozen core, HSE06's shifts between gas molecules were set against all-electron ΔSCF in PySCF: N 1s was, on average over 5 shifts, 0.07 eV (2%) off. Each value is one atom's, in one small model, and atoms of one bonding differ by a few tenths of an eV in a glass. The core is frozen but for the hole."], "members": [{"member": "O in place of N (built at N53), 4.3 Å into the electrode from the electrode's outer plane at interface 1: N54, 2.9 Å from the defect's centre, with bonds to six Ti", "r²SCAN": -0.05, "LAK": -0.05, "PBEsol": -0.04}, {"member": "O in place of N (built at N100), in the electrode's outer plane at interface 1: N97, 3.1 Å from the defect's centre, with bonds to five Ti", "r²SCAN": 0.08, "LAK": 0.08, "PBEsol": 0.09}], "agreement": {"margin": 0.1, "all methods": {"on_each_member's_sign": {"agree": 0, "disagree": 0, "too_close_to_tell": 2}, "on_each_pair's_order": {"agree": 1, "disagree": 0}}, "LAK against r²SCAN": {"on_each_member's_sign": {"agree": 0, "disagree": 0, "too_close_to_tell": 2}, "on_each_pair's_order": {"agree": 1, "disagree": 0}, "mean_difference": 0.0, "mean_absolute_difference_as_percent_of_the_mean_size": null, "mean_absolute_difference_in_changes_between_members_as_percent_of_their_mean_size": 0.0}, "PBEsol against r²SCAN": {"on_each_member's_sign": {"agree": 0, "disagree": 0, "too_close_to_tell": 2}, "on_each_pair's_order": {"agree": 1, "disagree": 0}, "mean_difference": 0.01, "mean_absolute_difference_as_percent_of_the_mean_size": null, "mean_absolute_difference_in_changes_between_members_as_percent_of_their_mean_size": 0.0}}}, {"quantity": "the added atom's O 1s binding energy from the Fermi level, in eV", "methods_and_checks": ["XPS binding energies by ΔSCF in VASP 6.6.1, with plane waves to 420 eV and PAW potentials, in the meta-GGA r²SCAN, the meta-GGA LAK and the GGA PBEsol, each self-consistent. A binding energy is the total energy with one core electron taken from one atom, less the ground state's, with the atoms held. The valence electrons relax about the hole. The hole is spherical and has no spin, and the other core electrons are frozen, so there are no multiplets, spin–orbit splittings, satellites or widths. The structures were relaxed beforehand in our DFT code's r²SCAN. The runs have the one k-point (¼, ¼, 0), 0.2 eV of Gaussian smearing and no spin. The electron goes to the Fermi level, so the cell stays neutral. The hole's periodic images are removed by this study's own model of a Gaussian charge between grounded plates, with the oxide's calculated optical permittivity. The metal's electrons screen the hole, partly on its own atom, whose gain is counted in the bands within about 1 eV of the Fermi level. Holes are made only in the metal and within about 5.5 Å of it, since in so small a cell a further one and its images can pull the oxide's conduction band down to the Fermi level. The defect has the lowest form that a search found near its site, from starts that were built by rule or proposed by learned potentials. It's named as it was built, and its bonds show what it became. Only a few of the added and near atoms have a hole. Most near ones were picked for a bond to an added atom or for the largest change of their potential in our DFT code, so they aren't typical. The Fermi level sets its charge. Its own images are removed by that model too, with the static permittivity and a charge that is fitted to the far atoms' levels. Each binding energy is calculated as a difference from the same line in a gas, and put on an absolute scale by the measured O 1s at 539.9 eV in H₂O (as given in Huang, J. Chem. Theory Comput., 20, 7990, 2024). A shift uses no measured value. Against measurements, this study's HSE06 values (r²SCAN's at metals) were off on average by 0.32 eV (28.4%) in 55 shifts of atoms at interfaces or defects (with the right sign in 50 of the 51 of 0.3 eV or more), 0.33 eV (12.1%) in 16 shifts between layers (with the right sign in 16 of the 16 of 0.3 eV or more) and 0.42 eV (42% of a typical shift of 1 eV) in 38 lines counted from another element's or from a metal's Fermi level. Our marks are 25% with nine right signs in ten for each of the first two groups, and 0.5 eV for the third. By those, the first misses. Without GeO₂'s values, whose miss led us to change Ge's PAW file, the first group was 0.29 eV (26.6%) off, and the first misses. 49 more measured values have no calculated one. A measured peak's assignment to a bonding is itself often inferred, and some were measured on another shell, as Ga's and Ge's 3d. Of the shifts in the first two groups, O's 12 were 0.50 eV (32.1%) off. As a test of the frozen core, HSE06's shifts between gas molecules were set against all-electron ΔSCF in PySCF: O 1s was, on average over 15 shifts, 0.02 eV (1%) off. Each value is one atom's, in one small model, and atoms of one bonding differ by a few tenths of an eV in a glass. The core is frozen but for the hole."], "members": [{"member": "O in place of N (built at N53), 4.3 Å into the electrode from the electrode's outer plane at interface 1: O301, added, with bonds to six Ti", "r²SCAN": 531.32, "LAK": 531.33, "PBEsol": 531.34}, {"member": "O in place of N (built at N100), in the electrode's outer plane at interface 1: O301, added, with bonds to five Ti", "r²SCAN": 530.53, "LAK": 530.55, "PBEsol": 530.61}], "agreement": {"margin": 0.1, "all methods": {"on_each_member's_sign": {"agree": 2, "disagree": 0}, "on_each_pair's_order": {"agree": 1, "disagree": 0}}, "LAK against r²SCAN": {"on_each_member's_sign": {"agree": 2, "disagree": 0}, "on_each_pair's_order": {"agree": 1, "disagree": 0}, "mean_difference": 0.015, "mean_absolute_difference_as_percent_of_the_mean_size": 0.0, "mean_absolute_difference_in_changes_between_members_as_percent_of_their_mean_size": 1.3}, "PBEsol against r²SCAN": {"on_each_member's_sign": {"agree": 2, "disagree": 0}, "on_each_pair's_order": {"agree": 1, "disagree": 0}, "mean_difference": 0.05, "mean_absolute_difference_as_percent_of_the_mean_size": 0.0, "mean_absolute_difference_in_changes_between_members_as_percent_of_their_mean_size": 7.6}}}, {"quantity": "the change that the defect makes in an atom's Ti 2p binding energy, in eV", "methods_and_checks": ["XPS binding energies by ΔSCF in VASP 6.6.1, with plane waves to 420 eV and PAW potentials, in the meta-GGA r²SCAN, the meta-GGA LAK and the GGA PBEsol, each self-consistent. A binding energy is the total energy with one core electron taken from one atom, less the ground state's, with the atoms held. The valence electrons relax about the hole. The hole is spherical and has no spin, and the other core electrons are frozen, so there are no multiplets, spin–orbit splittings, satellites or widths. The structures were relaxed beforehand in our DFT code's r²SCAN. The runs have the one k-point (¼, ¼, 0), 0.2 eV of Gaussian smearing and no spin. The electron goes to the Fermi level, so the cell stays neutral. The hole's periodic images are removed by this study's own model of a Gaussian charge between grounded plates, with the oxide's calculated optical permittivity. The metal's electrons screen the hole, partly on its own atom, whose gain is counted in the bands within about 1 eV of the Fermi level. Holes are made only in the metal and within about 5.5 Å of it, since in so small a cell a further one and its images can pull the oxide's conduction band down to the Fermi level. The defect has the lowest form that a search found near its site, from starts that were built by rule or proposed by learned potentials. It's named as it was built, and its bonds show what it became. Only a few of the added and near atoms have a hole. Most near ones were picked for a bond to an added atom or for the largest change of their potential in our DFT code, so they aren't typical. The Fermi level sets its charge. Its own images are removed by that model too, with the static permittivity and a charge that is fitted to the far atoms' levels. Each binding energy is calculated as a difference from the same line in a gas, and put on an absolute scale by the measured Ti 2p₃/₂ at 465.4 eV in TiCl₄ (as given in Kahk, Faraday Discuss., 236, 364, 2022). A shift uses no measured value. Against measurements, this study's HSE06 values (r²SCAN's at metals) were off on average by 0.32 eV (28.4%) in 55 shifts of atoms at interfaces or defects (with the right sign in 50 of the 51 of 0.3 eV or more), 0.33 eV (12.1%) in 16 shifts between layers (with the right sign in 16 of the 16 of 0.3 eV or more) and 0.42 eV (42% of a typical shift of 1 eV) in 38 lines counted from another element's or from a metal's Fermi level. Our marks are 25% with nine right signs in ten for each of the first two groups, and 0.5 eV for the third. By those, the first misses. Without GeO₂'s values, whose miss led us to change Ge's PAW file, the first group was 0.29 eV (26.6%) off, and the first misses. 49 more measured values have no calculated one. A measured peak's assignment to a bonding is itself often inferred, and some were measured on another shell, as Ga's and Ge's 3d. As a test of the frozen core, HSE06's shifts between gas molecules were set against all-electron ΔSCF in PySCF: Ti 2p was, in one shift, 0.29 eV (7%) too large. Each value is one atom's, in one small model, and atoms of one bonding differ by a few tenths of an eV in a glass. The core is frozen but for the hole."], "members": [{"member": "O in place of N (built at N53), 4.3 Å into the electrode from the electrode's outer plane at interface 1: Ti38, bonded to the added O, with bonds to five N and one O", "r²SCAN": 0.11, "LAK": 0.11, "PBEsol": 0.09}, {"member": "O in place of N (built at N100), in the electrode's outer plane at interface 1: Ti103, bonded to the added O, with bonds to four N and three O", "r²SCAN": 0.04, "LAK": 0.01, "PBEsol": 0.09}], "agreement": {"margin": 0.1, "all methods": {"on_each_member's_sign": {"agree": 0, "disagree": 0, "too_close_to_tell": 2}, "on_each_pair's_order": {"agree": 0, "disagree": 0, "too_close_to_tell": 1}}, "LAK against r²SCAN": {"on_each_member's_sign": {"agree": 1, "disagree": 0, "too_close_to_tell": 1}, "on_each_pair's_order": {"agree": 0, "disagree": 0, "too_close_to_tell": 1}, "mean_difference": -0.015, "mean_absolute_difference_as_percent_of_the_mean_size": null, "mean_absolute_difference_in_changes_between_members_as_percent_of_their_mean_size": null}, "PBEsol against r²SCAN": {"on_each_member's_sign": {"agree": 0, "disagree": 0, "too_close_to_tell": 2}, "on_each_pair's_order": {"agree": 0, "disagree": 0, "too_close_to_tell": 1}, "mean_difference": 0.015, "mean_absolute_difference_as_percent_of_the_mean_size": null, "mean_absolute_difference_in_changes_between_members_as_percent_of_their_mean_size": null}}}]}